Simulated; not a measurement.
{"formula": "CaCo2Si2", "space_group": "I4/mmm", "property": "phonon spectrum", "method": {"name": "harmonic phonons by finite displacements in r²SCAN", "program": "The DFT code for the forces and phonopy 4.13 for the interpolation, with our own scripts for the force constants and sums", "known_error": "In our tests on crystals that r²SCAN makes metals without moments, the entropy at 298 K was typically 2% from the measured one and at worst 13% too low (13 crystals), the highest optical frequency at Γ, without any longitudinal shift, typically 4% and at worst 14% (14), and the zone's boundary wasn't tested."}, "notes": ["The force constants are from frozen waves at 10 distinct wavevectors, on a superlattice that is at least 10 Å across.", "The electrons are smeared by 0.15 eV, which weakens any anomaly that comes from the Fermi surface.", "The sums over the modes are given whether or not the crystal survives to each temperature, and leave out anharmonicity, thermal expansion and the electrons' part.", "The k-points can move a metal's low modes far: in our tests a denser mesh raised one by half in one metal, and made a large imaginary one real in another.", "An instability that the Fermi surface causes between the calculated wavevectors could be missed, as could a weak one to a uniform strain.", "The Debye temperature is that of a Debye spectrum with the same mean frequency, and can lie far from the usual one, which rests on the sound waves.", "The dispersion's lines are in the reciprocal axes of the conventional cell, and run from Γ up to the wave that doubles the primitive cell. A point with * is interpolated, which is least sure for the lowest branches, and can make a real mode imaginary.", "Wavevectors q are in the reciprocal axes of the conventional cell."], "values": {"has_imaginary_modes": false, "highest_frequency_cm-1": 402, "optical_frequencies_at_gamma_cm-1": [217, 217, 218, 231, 231, 243, 368, 372, 398, 398, 402, 402], "frequencies_at_zone_boundary_cm-1": {"q = (0, 0, 1)": [119, 119, 139, 173, 173, 201, 229, 229, 234, 353, 358, 395, 395, 400, 400], "q = (1/2, 0, 1/2)": [150, 154, 169, 184, 186, 213, 224, 240, 251, 354, 363, 370, 384, 391, 398], "q = (1/2, 1/2, 0)": [165, 165, 183, 202, 202, 207, 215, 248, 248, 363, 368, 375, 378, 386, 394]}, "dispersion_cm-1": {"(ζ, 0, 0)": {"ζ = 0": [0, 0, 0, 217, 217, 218, 231, 231, 243, 368, 372, 398, 398, 402, 402], "ζ = 1/4*": [92, 94, 143, 201, 212, 217, 220, 235, 240, 358, 364, 390, 396, 396, 399], "ζ = 1/2": [145, 159, 165, 187, 188, 212, 221, 241, 252, 358, 358, 371, 383, 391, 398], "ζ = 3/4*": [117, 143, 143, 184, 212, 216, 220, 225, 227, 347, 363, 385, 394, 395, 398], "ζ = 1": [119, 119, 139, 173, 173, 201, 229, 229, 234, 353, 358, 395, 395, 400, 400]}, "(ζ, ζ, 0)": {"ζ = 0": [0, 0, 0, 217, 217, 218, 231, 231, 243, 368, 372, 398, 398, 402, 402], "ζ = 1/8*": [63, 66, 106, 207, 215, 220, 229, 235, 238, 362, 365, 396, 396, 399, 402], "ζ = 1/4": [120, 125, 168, 194, 215, 217, 222, 231, 244, 351, 362, 388, 392, 393, 397], "ζ = 3/8*": [156, 160, 168, 192, 209, 216, 225, 241, 248, 354, 363, 383, 385, 386, 392], "ζ = 1/2": [165, 165, 183, 202, 202, 207, 215, 248, 248, 363, 368, 375, 378, 386, 394]}, "(0, 0, ζ)": {"ζ = 0": [0, 0, 0, 217, 217, 218, 231, 231, 243, 368, 372, 398, 398, 402, 402], "ζ = 1/4*": [37, 37, 50, 212, 212, 217, 232, 232, 242, 368, 371, 397, 397, 402, 402], "ζ = 1/2": [73, 73, 93, 200, 200, 213, 232, 232, 239, 365, 366, 396, 396, 402, 402], "ζ = 3/4*": [103, 103, 126, 183, 183, 206, 230, 230, 236, 357, 361, 396, 396, 400, 400], "ζ = 1": [119, 119, 139, 173, 173, 201, 229, 229, 234, 353, 358, 395, 395, 400, 400]}}, "density_of_states": {"bin_width_cm-1": 25, "percent_of_modes": [0, 0, 1, 1, 3, 6, 9, 9, 15, 17, 0, 0, 0, 1, 13, 24, 2]}, "mean_frequency_cm-1": 267, "mean_frequency_by_element_cm-1": {"Ca": 205, "Co": 235, "Si": 331}, "debye_temperature_of_the_mean_frequency_K": 513, "widest_gap_cm-1": 92, "branch_groups": [{"branches": 9, "range_cm-1": [0, 253], "kinetic_energy_percent": {"Co": 52, "Ca": 32, "Si": 16}}, {"branches": 6, "range_cm-1": [345, 402], "kinetic_energy_percent": {"Si": 77, "Co": 22}}], "zero_point_energy_meV_per_atom": 49.7, "vibrational_free_energy_meV_per_atom": {"50 K": 50, "100 K": 48, "200 K": 39, "298 K": 20, "600 K": -78, "1000 K": -265}, "vibrational_entropy_J_per_K_mol_atoms": {"50 K": 0.7, "100 K": 4.6, "200 K": 14.3, "298 K": 22.3, "600 K": 38.4, "1000 K": 50.8}, "isochoric_heat_capacity_J_per_K_mol_atoms": {"50 K": 2.4, "100 K": 9.5, "200 K": 18.3, "298 K": 21.5, "600 K": 24.0, "1000 K": 24.6}, "isochoric_specific_heat_at_298_K_J_per_g_K": 0.502, "mean_on_site_force_constant_N_per_m": {"Ca": 104, "Co": 218, "Si": 195}, "rms_displacement_along_one_axis_at_298_K_Å": {"Ca": 0.075, "Co": 0.063, "Si": 0.069}, "rms_displacement_along_one_axis_at_0_K_Å": {"Ca": 0.047, "Co": 0.038, "Si": 0.046}, "rms_displacement_by_axis_at_298_K_Å": {"Ca": {"c": 0.078, "perpendicular to c": 0.073}, "Co": {"c": 0.067, "perpendicular to c": 0.06}, "Si": {"c": 0.076, "perpendicular to c": 0.065}}}, "structure": {"cell": {"a": 3.865, "c": 9.891}, "sites": [["Ca", "2a", 0, 0, 0], ["Co", "4d", 0, 0.5, 0.25], ["Si", "4e", 0, 0, 0.3663]], "relaxed_in": "r²SCAN", "starting_structure": "a calculated one from the Materials Project"}, "ground_state": {"method": "r²SCAN", "program": "dft", "energy_above_hull_meV_per_atom": 0, "magnetic_order": "none"}, "notes_on_the_results": {"notes": ["The zone's boundary is listed only where a wave doubles the cell. The softest mode there has 77% of its kinetic energy on Co and 23% on Si, and moves the atoms mostly perpendicular to c. Co moves furthest."]}, "run_times": {"this_property": ["r²SCAN single point (5 atoms, 2,048 k-points): 13 s on 4 vCPUs (AMD EPYC).", "r²SCAN single point, 35 runs: from 20 s (5 atoms, 2,048 k-points) to 96 s (20 atoms, 512 k-points) on 16 vCPUs (AMD EPYC), summing to 35 min.", "phonopy, phonon spectrum and thermal properties from given force constants (5 atoms): 2 s on 4 vCPUs (AMD EPYC).", "phonopy, phonon density of states from given force constants (5 atoms): 2 s on 4 vCPUs (AMD EPYC).", "phonopy, phonon dispersion from given force constants (5 atoms): 1 s on 4 vCPUs (AMD EPYC).", "Together these used 9.4 vCPU-hours."]}}